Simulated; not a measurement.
{"series": "On surfaces of GaF₃, a metal atom takes 1 Me₂amd in exchange for the surface's halide", "what_changes": "the face or the site", "about": "These values are gathered from the members' own records, and the series may have further members that aren't given here. A pair of members is compared in the methods that have both. The methods disagree on it if two put it in opposite orders, each by more than any stated margin, and it's otherwise too close to tell if one is within that margin. Signs are counted likewise. A percentage is null where the mean size is within the margin. Agreement between methods doesn't show that they're right.", "quantities": [{"quantity": "the energy to take up the last ligand from its acid, in eV", "methods_and_checks": ["A model of a step in thermal atomic layer etching. Materials and reagents are varied systematically, so this pair needn't be a known or workable etch. Each value is the energy of its equation's right side less the left, so a large positive one is a very unfavourable step. What isn't in square brackets is a gas. Each gas is the one written molecule, though some would condense or form dimers, as those of Al and Ga do strongly. Plane-wave PAW DFT, with no zero-point terms. Learned potentials proposed the structures, r²SCAN+rVV10 converged them, and any other method is a single point on those. RPBE has no dispersion term, so can put a state that dispersion binds, as it does a large adsorbed molecule, far too high. This sort missed our check against the temperatures at which chlorosilanes and TiCl₄ begin to etch fluoride powders, which tests only an order. Over 17 cases, the energy of an atom's whole removal from one flat face in r²SCAN+rVV10 put 28 of 38 like pairs (74%) in the measured order, where the mark was 75% and chance gives 50%. Those cases rest on seven slabs, and no other ligand or sort of surface was tested. With two or more ligands on the atom, one search alone can miss a far lower form. "], "members": [{"member": "GaF₃(01-12) at its fivefold site", "note": "[surface] + H(Me₂amd) → [Ga with 1 Me₂amd] + HF. Me₂amd is N,N'-dimethylacetamidinate.", "r²SCAN+rVV10": -1.57, "HSE06-D3(BJ)": -1.48, "rev-vdW-DF2": -1.42, "RPBE": -0.29, "ωB97M-V": -1.61}, {"member": "GaF₃(01-12) at its sixfold site", "note": "[surface] + H(Me₂amd) → [Ga with 1 Me₂amd] + HF. Me₂amd is N,N'-dimethylacetamidinate.", "r²SCAN+rVV10": -1.57, "HSE06-D3(BJ)": -1.48, "rev-vdW-DF2": -1.42, "RPBE": -0.28, "ωB97M-V": -1.61}, {"member": "amorphous GaF₃", "note": "[surface] + H(Me₂amd) → [Ga with 1 Me₂amd] + HF. Me₂amd is N,N'-dimethylacetamidinate. Its own record lists a doubt.", "r²SCAN+rVV10": -0.77, "HSE06-D3(BJ)": -0.83, "rev-vdW-DF2": -0.8, "RPBE": -0.3, "ωB97M-V": -0.79}], "agreement": {"margin": 0.03, "all methods but RPBE": {"on_each_member's_sign": {"agree": 3, "disagree": 0}, "on_each_pair's_order": {"agree": 2, "disagree": 0, "too_close_to_tell": 1}}, "all methods": {"on_each_member's_sign": {"agree": 3, "disagree": 0}, "on_each_pair's_order": {"agree": 0, "disagree": 0, "too_close_to_tell": 3}}, "HSE06-D3(BJ) against r²SCAN+rVV10": {"on_each_member's_sign": {"agree": 3, "disagree": 0}, "on_each_pair's_order": {"agree": 2, "disagree": 0, "too_close_to_tell": 1}, "mean_difference": 0.04, "mean_absolute_difference_as_percent_of_the_mean_size": 6.1, "mean_absolute_difference_in_changes_between_members_as_percent_of_their_mean_size": 18.8}, "rev-vdW-DF2 against r²SCAN+rVV10": {"on_each_member's_sign": {"agree": 3, "disagree": 0}, "on_each_pair's_order": {"agree": 2, "disagree": 0, "too_close_to_tell": 1}, "mean_difference": 0.09, "mean_absolute_difference_as_percent_of_the_mean_size": 8.4, "mean_absolute_difference_in_changes_between_members_as_percent_of_their_mean_size": 22.5}, "ωB97M-V against r²SCAN+rVV10": {"on_each_member's_sign": {"agree": 3, "disagree": 0}, "on_each_pair's_order": {"agree": 2, "disagree": 0, "too_close_to_tell": 1}, "mean_difference": -0.0333, "mean_absolute_difference_as_percent_of_the_mean_size": 2.6, "mean_absolute_difference_in_changes_between_members_as_percent_of_their_mean_size": 2.5}, "RPBE against r²SCAN+rVV10": {"on_each_member's_sign": {"agree": 3, "disagree": 0}, "on_each_pair's_order": {"agree": 0, "disagree": 0, "too_close_to_tell": 3}, "mean_difference": 1.01, "mean_absolute_difference_as_percent_of_the_mean_size": 77.7, "mean_absolute_difference_in_changes_between_members_as_percent_of_their_mean_size": 102.5}}}, {"quantity": "the energy for the atom to leave with its ligands, in eV", "methods_and_checks": ["A model of a step in thermal atomic layer etching. Materials and reagents are varied systematically, so this pair needn't be a known or workable etch. Each value is the energy of its equation's right side less the left, so a large positive one is a very unfavourable step. What isn't in square brackets is a gas. Each gas is the one written molecule, though some would condense or form dimers, as those of Al and Ga do strongly. Plane-wave PAW DFT, with no zero-point terms. Learned potentials proposed the structures, r²SCAN+rVV10 converged them, and any other method is a single point on those. RPBE has no dispersion term, so can put a state that dispersion binds, as it does a large adsorbed molecule, far too high. This sort missed our check against the temperatures at which chlorosilanes and TiCl₄ begin to etch fluoride powders, which tests only an order. Over 17 cases, the energy of an atom's whole removal from one flat face in r²SCAN+rVV10 put 28 of 38 like pairs (74%) in the measured order, where the mark was 75% and chance gives 50%. Those cases rest on seven slabs, and no other ligand or sort of surface was tested. With two or more ligands on the atom, one search alone can miss a far lower form. "], "members": [{"member": "GaF₃(01-12) at its fivefold site", "note": "[Ga with 1 Me₂amd] → [vacancy] + GaF₂(Me₂amd). In r²SCAN+rVV10 the vacancy can heal by 1.1 eV.", "r²SCAN+rVV10": 5.58, "HSE06-D3(BJ)": 4.94, "rev-vdW-DF2": 4.48, "RPBE": 2.07, "ωB97M-V": 5.44}, {"member": "GaF₃(01-12) at its sixfold site", "note": "[Ga with 1 Me₂amd] → [vacancy] + GaF₂(Me₂amd). In r²SCAN+rVV10 the vacancy can heal by 1.0 eV.", "r²SCAN+rVV10": 5.49, "HSE06-D3(BJ)": 4.82, "rev-vdW-DF2": 4.37, "RPBE": 1.84, "ωB97M-V": 5.28}, {"member": "amorphous GaF₃", "note": "[Ga with 1 Me₂amd] → [vacancy] + GaF₂(Me₂amd). In r²SCAN+rVV10 the vacancy can heal by 0.1 eV. Its own record lists a doubt.", "r²SCAN+rVV10": 3.13, "HSE06-D3(BJ)": 2.84, "rev-vdW-DF2": 2.59, "RPBE": 1.48, "ωB97M-V": 3.05}], "agreement": {"margin": 0.03, "all methods but RPBE": {"on_each_member's_sign": {"agree": 3, "disagree": 0}, "on_each_pair's_order": {"agree": 3, "disagree": 0}}, "all methods": {"on_each_member's_sign": {"agree": 3, "disagree": 0}, "on_each_pair's_order": {"agree": 3, "disagree": 0}}, "HSE06-D3(BJ) against r²SCAN+rVV10": {"on_each_member's_sign": {"agree": 3, "disagree": 0}, "on_each_pair's_order": {"agree": 3, "disagree": 0}, "mean_difference": -0.533, "mean_absolute_difference_as_percent_of_the_mean_size": 11.3, "mean_absolute_difference_in_changes_between_members_as_percent_of_their_mean_size": 15.5}, "rev-vdW-DF2 against r²SCAN+rVV10": {"on_each_member's_sign": {"agree": 3, "disagree": 0}, "on_each_pair's_order": {"agree": 3, "disagree": 0}, "mean_difference": -0.92, "mean_absolute_difference_as_percent_of_the_mean_size": 19.4, "mean_absolute_difference_in_changes_between_members_as_percent_of_their_mean_size": 23.7}, "ωB97M-V against r²SCAN+rVV10": {"on_each_member's_sign": {"agree": 3, "disagree": 0}, "on_each_pair's_order": {"agree": 3, "disagree": 0}, "mean_difference": -0.143, "mean_absolute_difference_as_percent_of_the_mean_size": 3.0, "mean_absolute_difference_in_changes_between_members_as_percent_of_their_mean_size": 5.3}, "RPBE against r²SCAN+rVV10": {"on_each_member's_sign": {"agree": 3, "disagree": 0}, "on_each_pair's_order": {"agree": 3, "disagree": 0}, "mean_difference": -2.94, "mean_absolute_difference_as_percent_of_the_mean_size": 62.0, "mean_absolute_difference_in_changes_between_members_as_percent_of_their_mean_size": 81.6}}}, {"quantity": "the energy of the whole removal from this site, in eV", "methods_and_checks": ["A model of a step in thermal atomic layer etching. Materials and reagents are varied systematically, so this pair needn't be a known or workable etch. Each value is the energy of its equation's right side less the left, so a large positive one is a very unfavourable step. What isn't in square brackets is a gas. Each gas is the one written molecule, though some would condense or form dimers, as those of Al and Ga do strongly. Plane-wave PAW DFT, with no zero-point terms. Learned potentials proposed the structures, r²SCAN+rVV10 converged them, and any other method is a single point on those. RPBE has no dispersion term, so can put a state that dispersion binds, as it does a large adsorbed molecule, far too high. This sort missed our check against the temperatures at which chlorosilanes and TiCl₄ begin to etch fluoride powders, which tests only an order. Over 17 cases, the energy of an atom's whole removal from one flat face in r²SCAN+rVV10 put 28 of 38 like pairs (74%) in the measured order, where the mark was 75% and chance gives 50%. Those cases rest on seven slabs, and no other ligand or sort of surface was tested. With two or more ligands on the atom, one search alone can miss a far lower form. "], "members": [{"member": "GaF₃(01-12) at its fivefold site", "note": "[surface] + H(Me₂amd) → [vacancy] + GaF₂(Me₂amd) + HF. In r²SCAN+rVV10 the vacancy can heal by 1.1 eV.", "r²SCAN+rVV10": 4.02, "HSE06-D3(BJ)": 3.46, "rev-vdW-DF2": 3.06, "RPBE": 1.77, "ωB97M-V": 3.82}, {"member": "GaF₃(01-12) at its sixfold site", "note": "[surface] + H(Me₂amd) → [vacancy] + GaF₂(Me₂amd) + HF. In r²SCAN+rVV10 the vacancy can heal by 1.0 eV.", "r²SCAN+rVV10": 3.93, "HSE06-D3(BJ)": 3.34, "rev-vdW-DF2": 2.95, "RPBE": 1.55, "ωB97M-V": 3.66}, {"member": "amorphous GaF₃", "note": "[surface] + H(Me₂amd) → [vacancy] + GaF₂(Me₂amd) + HF. In r²SCAN+rVV10 the vacancy can heal by 0.1 eV. Its own record lists a doubt.", "r²SCAN+rVV10": 2.37, "HSE06-D3(BJ)": 2.01, "rev-vdW-DF2": 1.78, "RPBE": 1.18, "ωB97M-V": 2.26}], "agreement": {"margin": 0.03, "all methods but RPBE": {"on_each_member's_sign": {"agree": 3, "disagree": 0}, "on_each_pair's_order": {"agree": 3, "disagree": 0}}, "all methods": {"on_each_member's_sign": {"agree": 3, "disagree": 0}, "on_each_pair's_order": {"agree": 3, "disagree": 0}}, "HSE06-D3(BJ) against r²SCAN+rVV10": {"on_each_member's_sign": {"agree": 3, "disagree": 0}, "on_each_pair's_order": {"agree": 3, "disagree": 0}, "mean_difference": -0.503, "mean_absolute_difference_as_percent_of_the_mean_size": 14.6, "mean_absolute_difference_in_changes_between_members_as_percent_of_their_mean_size": 13.9}, "rev-vdW-DF2 against r²SCAN+rVV10": {"on_each_member's_sign": {"agree": 3, "disagree": 0}, "on_each_pair's_order": {"agree": 3, "disagree": 0}, "mean_difference": -0.843, "mean_absolute_difference_as_percent_of_the_mean_size": 24.5, "mean_absolute_difference_in_changes_between_members_as_percent_of_their_mean_size": 23.6}, "ωB97M-V against r²SCAN+rVV10": {"on_each_member's_sign": {"agree": 3, "disagree": 0}, "on_each_pair's_order": {"agree": 3, "disagree": 0}, "mean_difference": -0.193, "mean_absolute_difference_as_percent_of_the_mean_size": 5.6, "mean_absolute_difference_in_changes_between_members_as_percent_of_their_mean_size": 9.7}, "RPBE against r²SCAN+rVV10": {"on_each_member's_sign": {"agree": 3, "disagree": 0}, "on_each_pair's_order": {"agree": 3, "disagree": 0}, "mean_difference": -1.94, "mean_absolute_difference_as_percent_of_the_mean_size": 56.4, "mean_absolute_difference_in_changes_between_members_as_percent_of_their_mean_size": 72.1}}}]}